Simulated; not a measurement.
{"formula": "MnNiGa", "space_group": "P6_3/mmc", "property": "plasma frequency and Fermi velocity", "method": {"name": "r²SCAN", "program": "The DFT code and BoltzTraP2 26.3.1", "known_error": "In our tests on 28 metals, its plasma frequencies missed the measured ones by 13% in the median and were mostly too high, most of all in the magnets Fe and FeSn, at 1.7 and 2.6 times the measured."}, "notes": ["BoltzTraP2 interpolated the bands from 468 irreducible k-points. The sums over the Fermi surface are at 300 K, without spin–orbit coupling. The plasma frequency is Drude's, unscreened. All electrons are taken to have one mean free path λ, which isn't calculated. Correlations that make electrons heavier are left out.", "These are the figures of the magnetic order that is given, and can change much with that order.", "The remaining notes are on the crystal's structure and ground state.", "r²SCAN can give a metal moments that are too large, or that the real one lacks, and can choose the wrong order.", "r²SCAN's large moments on Mn made several metals' volumes over 5% too large in our tests."], "values": {"plasma_frequency_eV": 5.99, "rms_fermi_velocity_1e5_m_per_s": 6.73, "resistivity_times_mean_free_path_1e-16_ohm_m2": 9.66, "lowest_plasma_frequency_eV": 5.9, "highest_plasma_frequency_eV": 6.18, "resistivity_times_mean_free_path_along_best_axis_1e-16_ohm_m2": 8.41, "resistivity_times_mean_free_path_along_worst_axis_1e-16_ohm_m2": 10.4, "spin_polarisation_of_current_percent": 37}, "structure": {"cell": {"a": 4.106, "c": 5.329}, "sites": [["Mn", "2a", 0, 0, 0], ["Ni", "2c", "1/3", "2/3", 0.25], ["Ga", "2d", "1/3", "2/3", 0.75]], "relaxed_in": "r²SCAN", "starting_structure": "a calculated one from the Materials Project"}, "ground_state": {"method": "r²SCAN", "program": "dft", "energy_above_hull_meV_per_atom": 0, "magnetic_order": "ferromagnetic"}, "notes_on_the_results": {"notes": ["The plasma frequency is 5.90 eV in the ab plane and 6.18 along c, with a root mean square of 5.99.", "The resistivity times λ is 10.4 × 10⁻¹⁶ Ω m² in the ab plane and 8.41 along c, with a harmonic mean of 9.66.", "The mean plasma frequency is 4.96 eV for the majority spin and 3.37 eV for the minority spin, which add in squares. In these sums the two spins have 0.19 and 0.20 states per eV and atom, with root-mean-square velocities of 8.04 and 5.25 × 10⁵ m/s. With one relaxation time, the current's spin polarisation is 37%, in favour of the majority spin."]}, "run_times": {"this_property": ["r²SCAN single point with band energies (6 atoms, 1,296 k-points, bands at 80 k-points, spin-polarised): 15 s on 4 vCPUs (AMD EPYC).", "r²SCAN single point with band energies, 4 runs (6 atoms, 1,296 k-points, spin-polarised): from 12 s (bands at 320 k-points) to 15 s (bands at 468 k-points) on 16 vCPUs (AMD EPYC), summing to 55 s.", "BoltzTraP2, band interpolation and Boltzmann transport, 3 runs (6 atoms, 10 bands): from 19 s (210 irreducible k-points) to 23 s (468 irreducible k-points) on 4 vCPUs (Intel Xeon), summing to 65 s.", "Together these used 20 vCPU-minutes."]}}